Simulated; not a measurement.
{"formula": "SrF2", "space_group": "Fm-3m", "property": "sound speeds, the Debye temperature, and rough estimates of the thermal conductivity", "method": {"name": "Christoffel's equation for sound, starting from the crystal as relaxed in vdW-DF2", "program": "VASP 6.6.1", "run_in": "vdW-DF2", "by_quantity": ["Debye temperature, longitudinal speed of sound, transverse speed of sound: vdW-DF2, from the elastic constants"], "in_general": "The elastic constants, from strained cells in the ground state's own method, give the speeds and the Debye temperature. Cahill's model gives the conductivity of a glass, and Slack's formula a rough one for the crystal, with no scattering calculated and the anharmonicity guessed from Poisson's ratio. In our test on 51 measured crystals, with r²SCAN's elastic constants, Slack's was typically off by a factor of 2.6, either way. The ground state's own program gives the stresses. Our own scripts fit the elastic constants to them, and apply the published formulas."}, "values": {"longitudinal_sound_speed_of_a_polycrystal_in_km/s": 5.17, "shear_sound_speed_of_a_polycrystal_in_km/s": 2.78, "Debye_mean_of_the_sound_speeds_in_km/s": 3.1, "highest_sound_speed_in_any_direction_in_km/s": 5.34, "lowest_sound_speed_in_any_direction_in_km/s": 2.64, "acoustic_impedance_of_a_polycrystal_in_MRayl": 20.9, "Debye_temperature_from_the_elastic_constants_in_K": 358, "least_lattice_thermal_conductivity_at_300_K_by_Cahill's_model_in_W/(m_K)": 0.81, "lattice_thermal_conductivity_at_300_K_by_Slack's_formula_in_W/(m_K)": 8.0}, "structure": {"cell": {"a": 5.911}, "sites": [["Sr", "4a", 0, 0, 0], ["F", "8c", 0.25, 0.25, 0.25]], "relaxed_in": "vdW-DF2", "starting_structure": "a measured one from the Crystallography Open Database"}, "notes_on_the_results": {"notes": ["Sound, from the elastic constants by VASP's vdW-DF2: in a polycrystal 5.17 km/s lengthwise and 2.78 in shear, from a bulk modulus of 66.5 GPa, a shear modulus of 31.2 GPa and a density of 4.04 g/cm³. Its acoustic impedance is 20.9 MRayl.", "The three waves' speeds in km/s are 5.34, 2.64 and 2.64 along a. Over all directions they range from 2.64 to 5.34.", "Debye temperature: 358 K, from a mean speed of 3.10 km/s, which is over the single crystal's directions and weights the slowest waves most.", "Cahill's model gives 0.81 W/(m K) at 300 K for the conductivity that its lattice would have as a glass, which is roughly the least that it could have.", "Slack's formula gives 8 W/(m K) at 300 K, for 3 atoms in the primitive cell and a Grüneisen parameter of 1.75, which is only guessed from Poisson's ratio, 0.30. No scattering of phonons was calculated."]}, "run_times": {"this_calculation": ["The learned potential PET-OMat, finite-difference Hessian to precondition DFT's relaxation, 2 runs (3 atoms): 8 to 9 s each on 4 vCPUs (AMD EPYC).", "VASP, vdW-DF2 relaxation in a fixed cell for the elastic constants, 2 runs (3 atoms, 7×7×7 k-mesh, 3 steps): 71 to 78 s each on 16 vCPUs (AMD EPYC).", "Together these used 41 vCPU-minutes."]}}